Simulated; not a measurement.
{"what": "The passage of one Pb atom through monolayer 1H-WS₂ with two neighbouring empty S columns.", "series": ["Metals through monolayer 1H-WS₂ with two neighbouring empty S columns (the metal changes)", "Pb through openings in monolayer 1H-WS₂ (the opening changes)"], "method": "Plane-wave PAW DFT in our DFT code, with a smooth cutoff about 330 eV, Gaussian smearing of 0.01 eV, a dipole correction and a search for lower electronic states at each minimum and top. Structures, and every value that names no other method, are from r²SCAN+rVV10 on Γ alone, at its own lattice constant. The values of HSE06+rVV10, rev-vdW-DF2, RPBE are single points at those structures, and not their own minima or saddles. HSE06's rVV10 has our DFT code's own fitted damping. RPBE has no dispersion. Each value under energies includes the change that r²SCAN+rVV10 gave on a Γ-centred 3×3 k-mesh. The periodic cell is neutral, with one guest, and the sheet free-standing, with no substrate, metal film or field. Energies are static, with no zero-point or thermal terms, and with collinear spin and no spin–orbit coupling.", "search": "The learned potential PET-MAD-S 1.6 proposed the structures: it dropped the atom on up to ten spots of each face (or of one, where they're alike) and put it at 16 random places in the sheet, all within 3.0 Å of the defect's middle, and relaxed 12 ways through, of which 3 had their minima relaxed in DFT. The minima and tops given here were then relaxed in r²SCAN+rVV10, with every atom free and the cell fixed, the tops by a climbing elastic band. The atom was also dropped into the widest channel in r²SCAN+rVV10 itself. The path is the lowest over all those hops, which may be joined through copies by symmetry. Hops that looked far lower than the highest weren't climbed. No path was tried on which the atom stays behind in place of one of the sheet's, so a lower route may exist.", "lab_check": "The barriers are unchecked, as we found no measured one for a metal's passage through a known opening. Against related measurements, mostly on supported sheets or bulk crystals, r²SCAN+rVV10 missed two of our marks. Taking a top under the free atom's energy plus 0.3 eV as passable, it gave 4 of 5 reported outcomes (3 of them inferred with DFT's help), but not the only one that was blocked, Au at bilayer silica. For K on graphene it gave a binding 46% (0.46 eV) stronger, and a height just over 7% lower, than those on graphite, against marks of 25% and 7%. It met our marks on 6 bond lengths in graphene's holes (1.2% off on average; 4 are EXAFS fits of N-doped carbon powders) and on adatoms' sites and magnetism (5 of 6 right, but not Co's site).", "known_errors": "The search can miss a lower path or minimum. A second one, with other random starts and twice the effort, moved 5 of 58 random cases' barriers by over 0.1 eV: one down by 0.4 eV (53%), and four up by 8 to 14%. Another learned potential led DFT to a barrier over 0.1 eV lower in 2 of 27 (by 4 to 5%), and to such a deeper minimum in 1 of 28 (by 7% of its binding). Cells about twice as large moved 10 barriers by 0.05 eV on average (1.5% of their mean, but 45% of the smallest), and their binding energies by up to 7%, though the cases that depend most on the k-mesh weren't among them. In 4 cases VASP, on the same structures, differed by up to 0.02 eV in the barrier (at most 8%) and up to 0.13 eV in the binding energy (29% of that one).", "definitions": "A minimum counts if the guest has pulled none of the sheet's atoms from its place and lies within 3.8 Å of the defect's axis, or else only where no other was found. A landing is the lowest such one that an atom dropped from that side relaxed into, which can lie within the sheet, or at which the proposed paths stopped at over 2.1 Å from the middle on that side, if the way from there has the same top. A barrier is the path's top over that landing, so it leaves out the energy to get away again afterwards. The binding energy is the free atom's and the empty sheet's, less that of the deepest minimum that counts, which needn't lie on the path. A height is over the sheet's middle plane, as that lies about the atom. The solid metal is fcc Pb.", "empty_sheet": {"cell": "W27S50", "unstrained_lattice_constant_A": 3.17, "faces_are_alike": true, "widest_straight_channel_radius_to_the_nuclei_A": 1.65, "cell_moment_muB": {"r²SCAN+rVV10": 0.0, "HSE06+rVV10": 0.0, "rev-vdW-DF2": 0.0, "RPBE": 0.0}, "highest_filled_and_lowest_empty_level_from_the_upper_vacuum_eV": {"r²SCAN+rVV10": [-5.85, -5.03], "HSE06+rVV10": [-6.12, -4.89]}, "about": "This is the lowest form that was found from starts near the plain cut. One whose atoms have hopped to other sites could be lower.", "largest_move_as_the_opening_relaxed_A": 0.28}, "free_atom_moment_muB": {"r²SCAN+rVV10": 2.0, "HSE06+rVV10": 2.0, "rev-vdW-DF2": 2.0, "RPBE": 2.0}, "energies": {"barrier_from_above_eV": {"r²SCAN+rVV10": 4.33, "HSE06+rVV10": 3.9, "rev-vdW-DF2": 4.49, "RPBE": 5.02}, "binding_energy_eV": {"r²SCAN+rVV10": 3.29, "HSE06+rVV10": 3.63, "rev-vdW-DF2": 3.24, "RPBE": 2.36}, "top_over_the_free_atom_eV": {"r²SCAN+rVV10": 1.05, "HSE06+rVV10": 0.27, "rev-vdW-DF2": 1.26, "RPBE": 2.65}, "deepest_minimum_over_the_solid_metal_eV": {"r²SCAN+rVV10": -0.18}, "top_over_the_solid_metal_eV": {"r²SCAN+rVV10": 4.15}, "deepest_minimum_over_an_adatom_on_the_perfect_sheet_eV": {"r²SCAN+rVV10": -2.34, "HSE06+rVV10": -2.68, "rev-vdW-DF2": -2.25, "RPBE": -1.93}, "top_over_an_adatom_on_the_perfect_sheet_eV": {"r²SCAN+rVV10": 2.0, "HSE06+rVV10": 1.22, "rev-vdW-DF2": 2.25, "RPBE": 3.09}}, "agreement": {"barrier_from_above": "The 4 functionals span 1.12 eV (26% of r²SCAN+rVV10's value), and agree on the sign.", "binding_energy": "The 4 functionals span 1.27 eV (39% of r²SCAN+rVV10's value), and agree on the sign.", "top_over_the_free_atom": "The 4 functionals span 2.38 eV (227% of r²SCAN+rVV10's value), and agree on the sign."}, "rates": {"about": "log₁₀ of the passages a second of an atom at the upper landing, by Arrhenius's law with an assumed, and not calculated, attempt frequency of 10¹³ per second. It leaves out getting away on the far side, and the atom's leaving by easier ways.", "at_100_C": {"r²SCAN+rVV10": -45.5, "HSE06+rVV10": -39.7, "rev-vdW-DF2": -47.6, "RPBE": -54.8, "spread_in_decades": 15.1}, "at_400_C": {"r²SCAN+rVV10": -19.4, "HSE06+rVV10": -16.2, "rev-vdW-DF2": -20.6, "RPBE": -24.6, "spread_in_decades": 8.4}}, "landing_from_above": {"height_A": 2.5, "nearest_neighbours_A": {"S": [2.94], "W": [2.98, 3.02, 3.27]}, "guest_hirshfeld_moment_muB": 0.0, "guest_bader_charge_e": 0.58, "largest_move_of_a_sheet_atom_A": 0.28, "cell_moment_muB": {"r²SCAN+rVV10": 0.0, "HSE06+rVV10": 0.0, "rev-vdW-DF2": 0.0, "RPBE": 0.0}, "highest_filled_and_lowest_empty_level_from_the_upper_vacuum_eV": {"r²SCAN+rVV10": [-5.43, -4.76], "HSE06+rVV10": [-5.7, -4.64]}}, "top_of_the_path": {"height_A": 0.0, "nearest_neighbours_A": {"W": [2.5, 2.54, 2.63, 3.04]}, "guest_hirshfeld_moment_muB": 0.0, "guest_bader_charge_e": -0.18, "sheet_bonds_opened": ["W–W from 2.84 to 4.88 Å"], "sheet_bonds_made": ["S–W from 3.93 to 2.47 Å", "S–W from 3.93 to 2.47 Å"], "largest_move_of_a_sheet_atom_A": 1.58, "cell_moment_muB": {"r²SCAN+rVV10": 0.0, "HSE06+rVV10": 0.0, "rev-vdW-DF2": 0.0, "RPBE": 0.0}, "highest_filled_and_lowest_empty_level_from_the_upper_vacuum_eV": {"r²SCAN+rVV10": [-5.54, -4.63], "HSE06+rVV10": [-5.8, -4.53]}, "energy_of_bending_the_sheet_alone_eV": 5.23}, "path": {"about": "From above to below, in r²SCAN+rVV10, without the finer mesh. Energies count from the landing from above, and the images' include the smearing's entropy.", "steps": [{"minimum_eV": 0.0, "height_A": 2.5, "nearest_neighbours_A": {"S": [2.94], "W": [2.98, 3.02, 3.27]}}, {"hop": "climbed", "top_eV": 4.31, "images_height_A": [2.5, 2.26, 1.67, 0.94, 0.0, -0.81, -1.65, -2.26, -2.5], "images_eV": [0.0, 1.56, 2.99, 3.93, 4.31, 4.06, 3.02, 1.31, 0.0], "images_cell_moment_muB": [0, 0, 0, 0, 0, 0, 0, 0, 0]}, {"minimum_eV": 0.0, "height_A": -2.5, "nearest_neighbours_A": {"S": [2.94], "W": [2.98, 3.02, 3.27]}}], "crosses_this_far_from_the_axis_A": 0.8, "higher_paths_tops_eV": [4.79]}, "structures": {"about": "Cartesian positions in Å, from r²SCAN+rVV10, of the guest and of 24 of the sheet's atoms about its way.", "cell": [[14.265, 8.236, 0.0], [-14.265, 8.236, 0.0], [0.0, 0.0, 17.0]], "empty": ["W 3.91 -3.17 0.00", "W 2.15 -0.56 0.00", "S 3.81 -1.35 1.55", "S 3.81 -1.35 -1.55", "S -3.83 1.38 1.56", "S -3.83 1.38 -1.56", "W -0.69 -0.40 0.00", "W -2.21 2.18 0.00", "S -2.34 4.01 -1.55", "W 0.59 2.14 0.00", "S 2.17 1.25 1.56", "S 2.17 1.25 -1.56", "S 0.74 3.97 1.55", "S 0.74 3.97 -1.55", "W 3.87 2.24 0.00", "W -2.27 -3.11 0.00", "S -0.72 -4.00 1.56", "S -0.72 -4.00 -1.56", "W 0.79 -3.00 0.00", "S 2.30 -4.03 1.55", "S 2.30 -4.03 -1.55", "W -3.83 -0.41 0.00", "S -2.14 -1.23 1.59", "S -2.14 -1.23 -1.59"], "landing_from_above": ["Pb 0.54 -0.94 2.51", "W 3.95 -3.19 0.01", "W 2.23 -0.62 0.04", "S 3.91 -1.38 1.58", "S 3.85 -1.37 -1.55", "S -3.88 1.38 1.54", "S -3.86 1.39 -1.58", "W -0.83 -0.16 -0.01", "W -2.25 2.18 -0.01", "S -2.33 4.02 -1.56", "W 0.62 2.13 0.05", "S 2.25 1.28 1.60", "S 2.16 1.23 -1.51", "S 0.75 3.99 1.59", "S 0.74 3.96 -1.52", "W 3.90 2.24 0.01", "W -2.31 -3.10 -0.01", "S -0.71 -3.97 1.54", "S -0.70 -3.98 -1.55", "W 0.89 -3.01 0.01", "S 2.35 -4.06 1.57", "S 2.34 -4.05 -1.55", "W -3.91 -0.43 -0.03", "S -2.28 -1.23 1.56", "S -2.22 -1.24 -1.57"], "top_of_the_path": ["Pb 0.17 -0.76 0.00", "W 4.09 -3.27 0.00", "W 2.70 -0.71 0.00", "S 4.12 -1.49 1.65", "S 4.12 -1.49 -1.65", "S -3.74 1.36 1.52", "S -3.74 1.36 -1.52", "W -2.05 0.40 0.00", "W -2.33 2.78 0.00", "S -2.34 4.35 -1.69", "W 0.48 2.27 0.00", "S 2.20 1.23 1.51", "S 2.20 1.23 -1.51", "S 0.72 4.02 1.56", "S 0.72 4.02 -1.56", "W 3.87 2.19 0.00", "W -2.35 -3.19 0.00", "S -0.66 -3.99 1.53", "S -0.66 -3.99 -1.53", "W 1.10 -3.22 0.00", "S 2.51 -4.13 1.61", "S 2.51 -4.13 -1.61", "W -4.31 -0.65 0.00", "S -2.55 -1.35 1.59", "S -2.55 -1.35 -1.59"]}, "run_times": ["relaxation with r²SCAN+rVV10 in our DFT code (3 atoms): 5 s on 8 vCPUs (AMD EPYC).", "starting structures, relaxed by the learned potential PET-MAD-S 1.6 (77 atoms): 58 s on 4 vCPUs (AMD EPYC).", "r²SCAN+rVV10 relaxations in our DFT code, with searches for lower electronic states, 25 runs (77 to 78 atoms): 67 to 522 s each on 16 vCPUs (AMD EPYC, Intel Xeon).", "a search for resting places and paths, by the learned potential PET-MAD-S 1.6 (78 atoms): 1,614 s on 8 vCPUs (AMD EPYC).", "r²SCAN+rVV10 climbing elastic band in our DFT code, with a search for lower electronic states at its top, 3 runs (78 atoms): 356 to 1,248 s each on 16 vCPUs (AMD EPYC, Intel Xeon).", "single points in our DFT code, with searches for lower electronic states, by r²SCAN+rVV10, rev-vdW-DF2, RPBE, 4 runs (1 to 78 atoms): 110 to 754 s each on 16 vCPUs (AMD EPYC, Intel Xeon).", "HSE06+rVV10 single point in our DFT code, started from r²SCAN+rVV10's, with searches for lower electronic states, 2 runs (78 atoms): 37 s each on one H100.", "single points in our DFT code, with searches for lower electronic states, by r²SCAN+rVV10 (77 atoms): 407 s on 16 vCPUs (Intel Xeon).", "HSE06+rVV10 single point in our DFT code, started from r²SCAN+rVV10's, with searches for lower electronic states, 2 runs (1 to 77 atoms): 18 to 27 s each on one H200.", "r²SCAN+rVV10 relaxation of the solid metal in our DFT code (1 atoms): 10 s on 8 vCPUs (AMD EPYC)."]}